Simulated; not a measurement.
{"conductor": "TaP (TaAs type)", "space_group": "I4_1md (109)", "shape": "a free-standing wire along [110]", "atoms_in_the_bare_cut's_repeat": "Ta5P5", "nominal_diameter_nm_at_r²SCAN's_lattice": 0.65, "series": ["The wires of TaP (TaAs type) along [110]"], "about": "The ballistic conductance counts the channels that are open along the current, with the atoms at rest. It's the most that this perfect periodic structure could pass, with ideal contacts, and isn't a resistivity: a real line conducts far less once it's longer than a mean free path, and roughness can scatter its surface's states most.", "method": "Plane-wave PAW DFT in VASP, in r²SCAN, PBEsol, RPBE and PBEsol+SOC, at 450 eV, with the datasets P and Ta_pv, about 11 Å of vacuum and no dipole correction. The structure is r²SCAN's, and in PBEsol and RPBE it's scaled evenly to that method's own bulk volume, without being relaxed again. PBEsol+SOC adds spin–orbit coupling to PBEsol's converged potential, without further self-consistency. The self-consistent run, which gives the work function, has a Gaussian smearing of 0.06 eV, and k-points that span 60 Å or more. In its fixed potential we took the bands and their slopes at 72 k-points in r²SCAN, on a mesh that is 6 times as fine near the Fermi level. Our own script then continued each level linearly across its cell of that mesh, found the chemical potential at 300 K, and averaged the number of open channels over the electrons' energies. The bulk's values are calculated likewise, along the same direction, with our tests' finer mesh and shorter step, which may still leave them a few per cent too high. The nominal diameter and cross-section are those of a cylinder that holds the conductor's atoms at the bulk's mean volume for an atom. The excess energy is at 0 K, over as much of the bulk crystal as its atoms make. 1 fΩ m² is 10⁻¹⁵ Ω m², and one quantum is 77.5 µS.", "structure_found_by": "Of the round cuts of about this diameter through the crystal, we took the one that breaks the fewest bonds for its girth and keeps near the formula, by a count of bonds and not by DFT. It keeps r²SCAN's bulk lattice along its axis, in the shortest repeat. PBEsol relaxed all its atoms, both as cut and from a shaken start with no symmetry. The shaken one ended 0.036 eV lower, and r²SCAN then relaxed that. Longer repeats and other packings weren't searched, so it needn't be the lowest form, and a real wire might reconstruct or break up. r²SCAN's relaxation has 0.1 eV of smearing, and k-points that span 40 Å or more. With those it also tried a start with parallel moments and one with mixed signs. No moment of 0.1 μB stayed that lowers the cell by 3 meV, so the final runs start with no spin. r²SCAN was also searched again with its final run's settings, from parallel and mixed moments, and the lowest settled state is taken if it's over 3 meV lower, in that method alone and with no further relaxation.", "tests": "Our sums gave free electrons' exact conductance within 1% in one, two and three dimensions, but they can miscount at a node or a small gap, usually upwards, unless the mesh there is very fine. Several metals' bulk conductances are within about 1% of those that a second code, our DFT code, gave by another method, and CoSi's and CuAl2's within 3%. A finer mesh moved most tested bulks' by at most about 1%. In six wires, of Cu, Ru, Mo, NiAl, CoSi and NbAs, a cutoff of 600 eV, 5 Å more vacuum or denser k-points in the self-consistent run moved r²SCAN's conductance by at most 1.3%, its excess energy by 0.2% and its work function by 0.09 eV (2%). Two other settings matter more. ", "lab_check": "The conductance hasn't been checked against measurements. The work functions missed our check, on 24 clean faces of ten elements, in films of 1.5 nm or more, against Derry, Kern and Worth's recommended values (as arXiv:1902.07811 quotes them). On average r²SCAN's were 0.28 eV (5.9%) off, PBEsol's 0.20 eV (4.2%) and RPBE's 0.41 eV (8.7%), mostly too low, where our mark was 5%. Their changes between faces were 38 to 43% off, against a mark of 35%, though about 89% had the right sign.", "doubts": ["Some of these results are doubtful; see the notes after them."], "results": {"r²SCAN": {"ballistic_conductance_along": {"[110]": {"in_quanta_of_2e2_over_h": 3.38, "per_area_of_the_cross_section_per_fOhm_m2": 0.781, "the_bulk's_per_fOhm_m2": 0.0516, "over_the_bulk's": 15.1, "quanta_with_the_chemical_potential_shifted_by_eV": {"-0.2": 3.96, "-0.1": 3.94, "+0.1": 2.73, "+0.2": 2.53}, "conductivity_over_the_bulk's_if_all_states_had_one_lifetime": 15.2}}, "density_of_states_at_the_chemical_potential_per_eV_and_atom_of_the_conductor": 0.468, "the_bulk's_density_of_states": 0.0328, "work_function_eV": 4.4, "excess_energy_eV_per_atom": 0.992, "excess_energy_per_nominal_surface_J_m2": 1.65}, "PBEsol": {"lengths_scaled_by": 0.994, "ballistic_conductance_along": {"[110]": {"in_quanta_of_2e2_over_h": 3.32, "per_area_of_the_cross_section_per_fOhm_m2": 0.778, "the_bulk's_per_fOhm_m2": 0.0516, "over_the_bulk's": 15.1, "quanta_with_the_chemical_potential_shifted_by_eV": {"-0.2": 3.94, "-0.1": 3.96, "+0.1": 2.96, "+0.2": 2.3}, "conductivity_over_the_bulk's_if_all_states_had_one_lifetime": 13.5}}, "density_of_states_at_the_chemical_potential_per_eV_and_atom_of_the_conductor": 0.546, "the_bulk's_density_of_states": 0.0335, "work_function_eV": 4.45, "excess_energy_eV_per_atom": 1.119, "excess_energy_per_nominal_surface_J_m2": 1.88}, "RPBE": {"lengths_scaled_by": 1.0073, "ballistic_conductance_along": {"[110]": {"in_quanta_of_2e2_over_h": 3.52, "per_area_of_the_cross_section_per_fOhm_m2": 0.803, "the_bulk's_per_fOhm_m2": 0.0509, "over_the_bulk's": 15.8, "quanta_with_the_chemical_potential_shifted_by_eV": {"-0.2": 3.99, "-0.1": 3.98, "+0.1": 2.99, "+0.2": 2.98}, "conductivity_over_the_bulk's_if_all_states_had_one_lifetime": 16.0}}, "density_of_states_at_the_chemical_potential_per_eV_and_atom_of_the_conductor": 0.521, "the_bulk's_density_of_states": 0.036, "work_function_eV": 4.27, "excess_energy_eV_per_atom": 0.841, "excess_energy_per_nominal_surface_J_m2": 1.38}, "PBEsol+SOC": {"lengths_scaled_by": 0.994, "ballistic_conductance_along": {"[110]": {"in_quanta_of_2e2_over_h": 3.32, "per_area_of_the_cross_section_per_fOhm_m2": 0.777, "the_bulk's_per_fOhm_m2": 0.0356, "over_the_bulk's": 21.8, "quanta_with_the_chemical_potential_shifted_by_eV": {"-0.2": 3.9, "-0.1": 3.93, "+0.1": 2.77, "+0.2": 2.12}, "conductivity_over_the_bulk's_if_all_states_had_one_lifetime": 24.9}}, "density_of_states_at_the_chemical_potential_per_eV_and_atom_of_the_conductor": 0.554, "the_bulk's_density_of_states": 0.0335}}, "agreement_on_the_conductance_per_area": {"[110]": {"range_across_methods_as_percent_of_their_mean": 3, "it_is": "above the bulk's in every method"}}, "inside_the_wire": {"about": "In r²SCAN. The shares of the conductance along [110] weigh each state by its projections on the atoms' spheres, which favour d orbitals.", "a_bond_joins_atoms_of_the_ideal_cut_within_A": 3.03, "percent_of_the_bulk's_bonds_lost": 33, "mean_change_in_a_bond's_length_percent": 5.3, "widest_distance_across_between_nuclei_A": 4.8, "percent_of_atoms_that_lost_a_bond": 90, "percent_of_the_conductance_on_those": 86}, "structure_in_r²SCAN": {"repeat_A": [[4.702, 0.0, 0.0]], "currents'_directions": {"[110]": [1.0, 0.0, 0.0]}, "atoms_A": [["Ta", -0.002, 4.152, 5.69], ["P", 2.344, 4.256, 4.772], ["P", 1.22, 2.622, 9.139], ["P", 3.317, 5.659, 9.147], ["Ta", 2.113, 2.579, 6.578], ["Ta", 3.547, 3.245, 8.653], ["P", -0.262, 1.79, 6.545], ["Ta", 2.83, 5.85, 6.673], ["Ta", 0.96, 5.04, 8.46], ["P", 0.479, 6.602, 6.432]]}, "notes_on_the_results": {"doubts": ["An atom moved by 1.0 Å from the ideal cut, so this has partly rebuilt itself, and may no longer have the named faces or the crystal's packing."]}, "run_times": ["r²SCAN relaxation of a bulk crystal, in VASP, 2 runs (4 atoms): 54 to 181 s each on 16 vCPUs (AMD EPYC, Intel Xeon).", "r²SCAN bands of a bulk crystal, in VASP (4 atoms): 4,726 s on 32 vCPUs (Intel Xeon).", "PBEsol relaxation of a bulk crystal, in VASP, 2 runs (4 atoms): 17 to 97 s each on 16 vCPUs (AMD EPYC).", "PBEsol bands of a bulk crystal, in VASP (4 atoms): 1,688 s on 32 vCPUs (Intel Xeon).", "RPBE relaxation of a bulk crystal, in VASP, 2 runs (4 atoms): 16 to 93 s each on 16 vCPUs (AMD EPYC, Intel Xeon).", "RPBE bands of a bulk crystal, in VASP (4 atoms): 1,651 s on 32 vCPUs (Intel Xeon).", "PBEsol bands with spin–orbit coupling of a bulk crystal, in VASP (4 atoms): 15,539 s on 32 vCPUs (Intel Xeon).", "PBEsol relaxation of a wire, in VASP, which ended unfinished (10 atoms): 554 s on 16 vCPUs (AMD EPYC).", "PBEsol relaxation of a wire, in VASP, 2 runs (10 atoms): 243 to 601 s each on 16 vCPUs (AMD EPYC).", "r²SCAN relaxation of a wire, in VASP (10 atoms): 270 s on 16 vCPUs (AMD EPYC).", "r²SCAN single point of a wire, in VASP, 4 runs (10 atoms): 215 to 459 s each on 16 vCPUs (AMD EPYC, Intel Xeon).", "r²SCAN bands of a wire, in VASP (10 atoms): 808 s on 16 vCPUs (Intel Xeon).", "r²SCAN single point of a bulk crystal, in VASP (4 atoms): 210 s on 16 vCPUs (Intel Xeon).", "PBEsol bands of a wire, in VASP (10 atoms): 545 s on 16 vCPUs (AMD EPYC).", "PBEsol single point of a bulk crystal, in VASP (4 atoms): 154 s on 16 vCPUs (Intel Xeon).", "RPBE bands of a wire, in VASP (10 atoms): 404 s on 16 vCPUs (AMD EPYC).", "RPBE single point of a bulk crystal, in VASP (4 atoms): 152 s on 16 vCPUs (AMD EPYC).", "PBEsol bands with spin–orbit coupling of a wire, in VASP (10 atoms): 1,916 s on 16 vCPUs (AMD EPYC)."]}